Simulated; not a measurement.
{"formula": "La5ScMg6", "space_group": "Cmmm", "property": "Bader charges", "method": {"name": "r²SCAN, with Bader's analysis of the density", "program": "our DFT code", "known_error": "In our tests on over 100 crystals, our DFT code's and VASP's mean charges of an element differed by 0.01 e in the median, and by about 0.3 e at most, in perchlorates, where our DFT code's match a calculation with all the electrons."}, "notes": ["Sites are numbered by element in the order of the structure's list, and are given only where an element's atoms differ by 0.05 e or more.", "A Bader charge is not an oxidation state: in a salt it's usually smaller, and in an alloy it also counts how the atoms share the space.", "Our own script averages the atoms' charges, and gives any maximum of the density on a bond between two like atoms of a non-metal or metalloid to those atoms.", "Electrons between the atoms, as in an electride, count as an atom's unless the density has a maximum there."], "caution": "The crystal's structure or ground state is in some doubt; see the notes after the results.", "values": {"mean_charges_e": {"La": 0.61, "Sc": 0.85, "Mg": -0.65}, "charges_of_unlike_sites_e": {"La1": 0.65, "La2": 0.63, "La3": 0.57, "Mg1": -0.59, "Mg2": -0.68}, "mean_basin_volumes_Å3": {"La": 32.6, "Sc": 21.1, "Mg": 29.5}}, "structure": {"cell": {"a": 5.504, "b": 16.56, "c": 7.926}, "sites": [["La", "2a", 0, 0, 0], ["La", "4i", 0, 0.324, 0], ["La", "4j", 0, 0.3347, 0.5], ["Sc", "2d", 0, 0, 0.5], ["Mg", "4l", 0, 0.5, 0.2628], ["Mg", "8n", 0, 0.1577, 0.2636]], "relaxed_in": "r²SCAN", "starting_structure": "a calculated one from the Alexandria database"}, "ground_state": {"method": "r²SCAN", "program": "our DFT code", "energy_above_hull_meV_per_atom": 28, "magnetic_order": "ferrimagnetic", "kind_of_order_is_decided_in_this_method": false}, "notes_on_the_results": {"notes": ["The remaining notes are on the crystal's structure and ground state.", "The magnetic order is undecided, since the lowest states are too close to rank with confidence. DFT often gives a metal weak moments that the real one lacks, so this one's may not be real."]}, "run_times": {"this_property": ["Our DFT code, r²SCAN single point with Bader charges (12 atoms, 300 k-points, spin-polarised): 98 s on 16 vCPUs (AMD EPYC)."]}}